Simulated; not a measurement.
{"material": "amorphous Ta₆₄Y₃₁Ti₅ oxide", "nominal_atomic_percent": {"O": 68.4, "Ta": 20.22, "Ti": 1.58, "Y": 9.79}, "how_its_cells_were_made": "The learned potential PET-MAD-S 1.6 cooled 6 melts of about 100 atoms (starting temperature 4400 to 4500 K) at 96 to 99 K/ps, with its pressure corrected to DFT's, to 45% of their starting temperature, and then to 300 K in a few ps. VASP, in r²SCAN+rVV10 without spin, then relaxed each glass's atoms and volume at 0 K. Springs kept the hot anions from pairing. So fast a quench leaves more disorder than a real glass has, and the composition may really crystallise or unmix.", "cell": "Number 4 of 6. One cell's values scatter about the glass's.", "atoms_in_the_cell": {"O": 67, "Ta": 20, "Ti": 1, "Y": 10}, "structure": {"method": "A learned potential's quench, last relaxed in r²SCAN+rVV10 by our DFT code.", "cubic_cell_side_angstrom": 10.899, "positions_angstrom": {"O": [[8.25, 6.98, 1.42], [4.17, 9.44, 9.91], [4.85, 9.42, 6.04], [2.28, 7.48, 6.74], [4.41, 5.58, 10.23], [4.16, 4.9, 2.19], [9.32, 3.69, 9.93], [4.19, 2.65, 7.12], [9.53, 7.13, 7.11], [10.87, 8.58, 0.33], [3.74, 9.97, 3.41], [10.84, 1.68, 0.41], [8.43, 1.92, 8.13], [5.84, 3.08, 9.35], [5.82, 8.32, 8.32], [7.92, 1.38, 10.69], [9.41, 2.8, 2.86], [0.83, 6.4, 2.79], [10.02, 10.65, 9.96], [2.4, 1.66, 9.41], [3.17, 7.46, 4.28], [4.08, 5.93, 7.79], [1.79, 4.37, 7.8], [1.37, 3.54, 2.7], [2.24, 5.17, 5.12], [6.39, 10.06, 1.09], [1.75, 6.71, 9.39], [10.7, 9.45, 6.98], [7.19, 5.71, 9.84], [10.23, 5.01, 1.28], [0.05, 7.63, 4.99], [6.24, 0.83, 6.4], [9.95, 5.08, 4.5], [10.87, 1.78, 8.18], [6.64, 5.81, 7.45], [4.74, 4.56, 5.36], [5.91, 2.32, 1.34], [5.02, 2.12, 4.17], [9.26, 9.84, 4.29], [8.1, 7.48, 4.59], [9.42, 4.29, 7.12], [1.45, 9.34, 8.99], [9.94, 6.46, 10.01], [2.82, 10.76, 7.55], [2.4, 1.48, 5.03], [7.12, 3.48, 6.27], [3.07, 1.44, 2.48], [6.95, 4.2, 3.59], [7.88, 9.43, 6.77], [5.45, 7.54, 2.62], [2.91, 7.28, 1.24], [6.34, 9.75, 3.81], [7.52, 1.17, 3.07], [1.78, 9.74, 5.11], [6.15, 10.89, 9.02], [0.45, 3.07, 5.92], [0.34, 0.83, 3.09], [1.09, 9.37, 2.61], [7.74, 4.15, 1.03], [7.92, 8.84, 9.87], [1.84, 10.77, 0.42], [5.71, 7.49, 10.82], [9.28, 10.43, 1.85], [9.23, 1.33, 5.32], [1.97, 4.41, 10.78], [4.3, 0.9, 10.84], [5.34, 7.02, 5.3]], "Ta": [[6.19, 9.28, 10.32], [5.54, 2.55, 5.92], [4.91, 8.64, 4.21], [10.61, 4.3, 2.96], [6.0, 1.65, 10.43], [9.56, 1.84, 9.82], [5.68, 6.52, 8.89], [1.38, 7.91, 3.7], [9.3, 0.75, 3.53], [10.85, 10.38, 0.75], [3.67, 6.13, 5.85], [2.67, 5.2, 9.22], [9.26, 8.41, 5.75], [2.08, 0.27, 3.7], [6.19, 10.05, 7.2], [4.5, 6.46, 1.27], [8.64, 5.64, 0.23], [9.77, 2.47, 6.74], [2.82, 10.66, 9.63], [1.69, 9.26, 7.03]], "Ti": [[7.41, 3.06, 2.38]], "Y": [[2.05, 2.27, 0.62], [2.08, 2.14, 7.25], [5.28, 0.55, 2.56], [7.64, 4.03, 8.41], [3.31, 3.55, 3.75], [7.88, 8.76, 2.58], [7.1, 5.54, 5.25], [0.86, 6.52, 0.52], [0.23, 5.43, 6.36], [9.95, 8.52, 9.1]]}}, "density": {"method": "The volume that VASP's r²SCAN+rVV10 gave after the learned potential's quench.", "known_error": "It was 4% from the measured density (root mean square) in 45 oxide glasses and dense films.", "g_per_cm3": 7.22}, "thermal_conductivity": {"method": "Calculated by the harmonic theory of Allen and Feldman, in r²SCAN+rVV10 without spin, by our plane-wave PAW DFT code. That relaxed the cell's atoms again at its volume, to 0.003 eV/Å, and found its force constants by perturbation theory, at 500 eV and Γ. They were interpolated to 4×4×4 wavevectors, with the long-ranged forces of the Born charges. A mode's diffusivity sums its couplings to the others by the heat flux, and we gave that sum's delta function a Gaussian's standard deviation of 1.1 meV, which is four spacings of the lower half of the modes. The modes have Bose–Einstein statistics, and the structure is frozen at every temperature. Anharmonicity, the long free paths of sound waves, any electrons' heat and a film's interfaces are left out.", "known_error": "It usually reads low, and it failed its check on films. For about 55 bulk oxide glasses at room temperature, it gave a median 0.8 of the measured value, and 0.65 to 1.1 for eight in ten. About a quarter of those were measured as diffusivities, which we multiplied by our own heat capacities. For 19 oxide and nitride films the median was 0.8 too, but that range was 0.5 to 1.6, and it predicted the changes between one laboratory's films no better than assuming none. In–Zn and In–Ga–Zn oxides read 0.45 to 0.75, and no oxide of Hf or Zr could be checked. Other temperatures are nearly unchecked, and the cold values can be much lower still, as Si₃N₄'s was at 100 K.", "at_300_k_w_per_m_k": 0.774, "along_x_y_and_z_at_300_k_w_per_m_k": [0.726, 0.767, 0.83], "by_temperature_w_per_m_k": {"100 K": 0.406, "150 K": 0.548, "200 K": 0.648, "250 K": 0.721, "300 K": 0.774, "400 K": 0.843, "500 K": 0.883, "600 K": 0.908}}, "dielectric_response": {"method": "Perturbation theory in r²SCAN+rVV10 by our DFT code, on a shifted 2×2×2 mesh, with the ions' part from the harmonic modes at Γ. One soft mode can dominate that part in a cell.", "known_error": "These weren't themselves checked against measurements. In 356 oxide cells both constants were a median 2% above those of a method in VASP, whose static constant erred by about 25% against measured oxides. That one was 1.6 to 1.8 times too high for five of nine films with much La or Zr, and only 0.4 to 0.6 of the four highest measured constants, those of Nb₂O₅, SrTa₂O₆, LaLuO₃ and a bismuth borate.", "electronic_dielectric_constant": 4.24, "static_dielectric_constant": 19.9, "mean_born_charges_e": {"O": -2.41, "Ta": 5.76, "Ti": 4.68, "Y": 4.14}}, "run_times": ["r²SCAN+rVV10 relaxation, perturbation theory with a field and Allen–Feldman sums in our DFT code (98 atoms): 638 s on 16 vCPUs (AMD EPYC)."]}